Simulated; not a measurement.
{"formula": "Mg2VN3", "space_group": "Cmc2_1", "property": "point defect", "of": {"defect": "interstitial V"}, "method": {"name": "DD-RSH-CAM supercell at one k-point, with the atoms held where r²SCAN left them after a search in PBEsol, and corrected for its size", "program": "VASP 6.6.1, with our DFT code for the band gap and the permittivities, and pydefect 0.10.1 for the correction"}, "notes": ["Charges from +5 to +1 were calculated, in a supercell of 72 atoms whose images lie 9.8 Å apart. There, at one mean-value k-point, away from Γ, VASP relaxed 32 defect structures with PBEsol, and then, with r²SCAN, the best at each charge that the defect held. A relaxation stops, often at its first step in the second functional, once it is predicted to gain under 4 meV more in the first or 8 meV in the second, and that gain is counted. One that runs out of steps may have up to 50 meV left. The size correction (after Kumagai and Oba) uses a static permittivity of 10.4 to 14.4 by axis.", "VASP then ran DD-RSH-CAM on six of the defect's structures and on the perfect cell, with the atoms held. Those are the states that were stable in r²SCAN or might become so, with any other spin that lay lowest in PBEsol but that neither of the two could hold, and the hybrid hasn't tested any other charge. The valence-band top is the perfect cell's highest level, moved by r²SCAN's step from its k-point to the true top, and the gap of 3.7 eV is DD-RSH-CAM's by our DFT code. DD-RSH-CAM's share of exact exchange falls from 100% at short range to 18% at long range, which is the inverse of the crystal's electronic permittivity, and is half way between at 0.4 Å. Where a band edge is made of d levels whose shell isn't full, DD-RSH-CAM's gap can be far too wide: by 1 to 3 eV in the monoxides from MnO to NiO (Liu et al., 2020, J. Phys.: Condens. Matter 32, 015502). In our tests it is 0.7 eV too wide in TiO₂, whose shell is empty, and in LiCoO₂, whose cobalt has no moment, it is 6.5 eV where HSE06 gives 4.2.", "Where V has a partly filled d or f shell, its levels are less sure, since its structures and spins come from semilocal functionals, and a hybrid too can misplace such a shell.", "Only its likeliest places were calculated, so a lower one may have been missed. Only the nearest neighbours are listed, so longer bonds may be left out.", "The remaining notes are on the crystal's structure and ground state.", "The gap in r²SCAN is typically 20 to 30% too narrow, by our tests."], "caution": "Some of these results are doubtful; see the notes after them.", "values": {"host_band_gap_eV": 3.75, "stable_charges": [4, 3, 2, 1, 0], "further_charges_may_be_stable": true, "transition_levels": [{"charges": "+4/+3", "above_valence_band_eV": 0.91, "below_conduction_band_eV": 2.84}, {"charges": "+3/+2", "above_valence_band_eV": 1.33, "below_conduction_band_eV": 2.42}, {"charges": "+2/+1", "above_valence_band_eV": 2.63, "below_conduction_band_eV": 1.11}, {"charges": "+1/0", "above_valence_band_eV": null, "below_conduction_band_eV": null}]}, "structure": {"cell": {"a": 9.849, "b": 5.788, "c": 5.05}, "sites": [["Mg", "8b", 0.1648, 0.1661, 0], ["V", "4a", 0, 0.3361, 0.4943], ["N", "4a", 0, 0.3641, 0.1296], ["N", "8b", 0.1484, 0.1839, 0.5824]], "relaxed_in": "r²SCAN", "starting_structure": "a calculated one from the Materials Project"}, "ground_state": {"method": "r²SCAN", "program": "our DFT code", "energy_above_hull_meV_per_atom": 0, "magnetic_order": "none"}, "notes_on_the_results": {"notes": ["As the Fermi level rises through the gap, the defect's charge goes from +4 to +3, then +2, then +1, then 0. (+4/+3) lies 0.91 eV above the valence-band top and 2.84 eV below the conduction-band bottom. (+3/+2) lies 1.33 eV above the valence-band top and 2.42 eV below the conduction-band bottom. (+2/+1) lies 2.63 eV above the valence-band top and 1.11 eV below the conduction-band bottom. (+1/0) isn't settled: at a charge of 0, its electron might trap itself in so polar a crystal, and no distortion that would trap it was calculated. It isn't known whether the defect can turn negative.", "Counting from the valence-band top, the study from r²SCAN's energies, in HSE06's gap of 3.1 eV, has (+4/+3) at 0.63 eV; (+3/+2) at 1.31 eV; (+2/+1) at 1.74 eV; (+1/0) not settled. That puts (+4/+3) 2.43 eV, (+3/+2) 1.74 eV and (+2/+1) 1.31 eV below HSE06's conduction-band bottom.", "At a charge of +3, with two unpaired electrons and 73% of the atoms' spin on three V, it has 5 N at 1.74 to 2.11 Å, and one V atom has moved 1.0 Å away from it. At a charge of +2, with one unpaired electron and 82% of the atoms' spin on four V, it has 3 N at 1.73 to 2.05 Å, and one V atom has moved 1.0 Å away from it. At a charge of +4, with one unpaired electron and 73% of the atoms' spin on one V, it has 5 N at 1.74 to 2.07 Å, and one V atom has moved 1.0 Å away from it. At a charge of +1, it has 3 N at 1.75 to 2.06 Å, and one V atom has moved 1.0 Å away from it.", "At a charge of +2, DD-RSH-CAM leaves a force of 2.4 eV/Å, net of any in the perfect cell, on an atom, so that state might gain up to some tenths of an eV by relaxing.", "In r²SCAN another spin lay about as low at a charge of +2. The hybrid may not have been run with that spin, so such a charge may be more stable than it seems here."], "on_the_method": {"known_error": "This sort of defect wasn't checked systematically, but donors' levels deeper than 0.1 eV were 0.4 eV from measured ones on average, and anion vacancies' 0.2 eV."}}, "run_times": {"this_property": ["Our DFT code, r²SCAN DFPT permittivity and Born charges with their ground state (12 atoms, 96 k-points, further k-points of its own for the field's response): 7 s on 16 vCPUs (AMD EPYC).", "Our DFT code, RPA@r²SCAN dielectric matrix at one q-point with its ground state (12 atoms, 4 k-points, 1,292 empty bands, 150 eV screening cutoff): 36 s on 16 vCPUs (Intel Xeon).", "Our DFT code, DD-RSH-CAM single point (12 atoms, 64 k-points): 23 s on 16 vCPUs (AMD EPYC).", "Our DFT code, DD-RSH-CAM's screened stand-in single point with band energies (12 atoms, 64 k-points, bands at 4 k-points): 48 s on 16 vCPUs (Intel Xeon).", "Our DFT code, r²SCAN single point (12 atoms, 72 k-points): 5 s on 4 vCPUs (Intel Xeon 6975P-C).", "Our DFT code, HSE06 single point with band energies (12 atoms, 64 k-points, bands at 4 k-points): 47 s on 16 vCPUs (Intel Xeon).", "Our DFT code, r²SCAN single point with band energies (12 atoms, 126 k-points, bands at 4 k-points): 15 s on 4 vCPUs (Intel Xeon).", "Our DFT code, r²SCAN DFPT Γ-point phonons, permittivity and Born charges with their ground state (12 atoms, 96 k-points, further k-points of its own for the field's response): 87 s on 4 vCPUs (Intel Xeon Platinum 8175M).", "pydefect, finite-size charge corrections, 52 runs: 2 to 5 s each on 4 vCPUs (AMD EPYC), summing to 1.9 min.", "Its runs, timed or not, include those on the perfect crystal, and the semilocal search for the defect's structures."]}}